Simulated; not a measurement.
{"formula": "K3Y2US6", "space_group": "C2/m", "property": "orbital make-up of the electronic states", "method": {"name": "r²SCAN+rVV10, with Löwdin's projections of the states", "program": "our DFT code", "known_error": "In our tests on 61 crystals, our DFT code and VASP agreed within 0.05 eV on a centre and 1 point on a share nine times in ten, but another choice of orbitals often changes a share by 10 to 60% of itself, and typically moves a centre by 0.1 eV, or by 0.3 for an early metal's d and 0.7 for a metal's p."}, "notes": ["Our DFT code projects the states on free atoms' orbitals, made orthogonal by Löwdin's method, and our own script averages over energy, so counts and shares are approximate.", "A shell's centre is the mean energy of the middle 80% of its filled states, over all its element's atoms, and its marks are the means around their 10% and 90% points. Its count includes its share of the bonds, so a formally empty shell has one too.", "Energies are from the valence-band top, and states are counted down to −12 eV, or −17 for K 3p, Y 4d, U 6d and S 3p. A shell may have gaps between its marks, so its centre is a mean and needn't be a level. Weight in a distant band can pull a mark far out, and the centre too.", "In reality the 5f states of U are much changed by spin–orbit coupling and by correlation, which are left out, so their figures are only a rough guide.", "The shares of the highest filled and the lowest empty state are means over any states that are degenerate with them. Those within 0.3 eV can differ, since a flatter band nearby can outweigh that state.", "The rest of the states lies in shells that aren't named, such as most elements' outer s, or in no orbital, as between the atoms. Most metals' empty p shells aren't projected on, so their neighbours' counts and shares take in part of that weight.", "The d shells of Y and U are wide enough to take in part of the neighbours' states, so their weight in the filled states can be too high.", "The remaining notes are on the crystal's structure and ground state.", "A partly filled 5f shell has several states in r²SCAN, and a calculation can end in one that is up to 0.1 eV per atom above the lowest, with another gap and another ranking of the magnetic orders.", "The ground state's moments on uranium are the spins alone, without the orbital moments that spin–orbit coupling brings. The real moments on uranium, and their order, may be quite different, or they may vanish.", "r²SCAN puts the filled 5f levels of uranium too high and the empty ones too low, so the real gap may be much wider than r²SCAN's.", "With spin–orbit coupling a gap in r²SCAN+rVV10 is usually too narrow, so it needn't be nearer the real one than the gap without.", "r²SCAN+rVV10 can choose the wrong magnetic order, or give one to a crystal that really has none."], "caution": "The crystal's structure or ground state is in some doubt; see the notes after the results.", "structure": {"cell": {"a": 7.049, "b": 12.209, "c": 7.646, "beta": 107.9}, "sites": [["K", "2a", 0, 0, 0], ["K", "4g", 0, 0.3339, 0], ["Y", "4h", 0, 0.1667, 0.5], ["U", "2d", 0, 0.5, 0.5], ["S", "4i", 0.2288, 0, 0.7061], ["S", "8j", 0.2387, 0.33, 0.7062]], "relaxed_in": "r²SCAN+rVV10", "starting_structure": "a calculated one from the Alexandria database"}, "values": {"filled_shells": {"K 3p": {"electrons_per_atom": 6.0, "centre_eV": -15.13, "lower_mark_eV": -15.3, "upper_mark_eV": -14.8}, "Y 4d": {"electrons_per_atom": 1.7, "centre_eV": null, "lower_mark_eV": null, "upper_mark_eV": -3.2}, "U 6d": {"electrons_per_atom": 2.0, "centre_eV": null, "lower_mark_eV": null, "upper_mark_eV": -3.6}, "U 5f": {"electrons_per_atom": 3.2, "centre_eV": -0.24, "lower_mark_eV": -2.5, "upper_mark_eV": 0.0}, "S 3p": {"electrons_per_atom": 4.9, "centre_eV": -3.86, "lower_mark_eV": -4.9, "upper_mark_eV": -3.0}}, "shares_within_0.3_eV_of_the_valence_band_top_percent": {"U 5f": 92, "Y 4d": 4, "S 3p": 3, "the rest": 1}, "shares_within_0.3_eV_of_the_conduction_band_bottom_percent": {"Y 4d": 46, "U 6d": 25, "S 3p": 9, "U 5f": 5, "the rest": 17}, "shares_of_the_highest_filled_state_percent": {"U 5f": 92, "S 3p": 6, "Y 4d": 1, "the rest": 1}, "shares_of_the_lowest_empty_state_percent": {"Y 4d": 48, "U 6d": 27, "S 3p": 8, "the rest": 18}, "other_spins_edge_below_the_valence_band_top_eV": 2.61, "other_spins_edge_above_the_conduction_band_bottom_eV": 0.17, "top_and_bottom_have_opposite_spins": false}, "ground_state": {"method": "r²SCAN+rVV10", "program": "our DFT code", "energy_above_hull_meV_per_atom": 7, "magnetic_order": "ferromagnetic", "kind_of_order_is_decided_in_this_method": false}, "notes_on_the_results": {"notes": ["Part of Y 4d lies far down, among the s bands, which pull its lower mark down to −13.2 eV, and can pull its centre too, which comes out at −5.04 eV, so neither is given as a value.", "Part of U 6d lies far down, among the s bands, which pull its lower mark down to −13.6 eV, and can pull its centre too, which comes out at −5.75 eV, so neither is given as a value.", "The highest energy at which K 3p holds most of the states is −14.99 eV, and the next band begins 0.75 eV above that.", "The remaining notes are on the crystal's structure and ground state.", "The magnetic order is undecided, since the lowest states are too close to rank with confidence. The spins lie 7.0 Å or more apart and hardly couple, so they would be paramagnetic at all but the lowest temperatures.", "The gap depends on the order: in r²SCAN+rVV10 and on the same k-points, another state, with opposed spins and no net moment, has a gap that is 0.07 eV wider."]}, "run_times": {"this_property": ["Our DFT code, r²SCAN+rVV10 single point with density of states (12 atoms, 100 k-points, 800-point k-mesh for the density of states, spin-polarised): 2.5 min on 16 vCPUs (Intel Xeon)."]}}